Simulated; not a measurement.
{"material": "amorphous SiO₂/largely crystalline HfO₂ with an oxide layer of 75% Ac and 25% Pm", "family": "dipole layers between amorphous silica and largely crystalline hafnia", "design": {"dopant": "Ac", "codopant": "Pm", "share": 25}, "added_cations_1e14_per_cm2": {"Ac": 5.44, "Pm": 1.81}, "method": "Learned potentials made this structure. NEP89 quenched the two films, and PET-MAD relaxed them, and then, with every mass set to 25 u, melted the middle of the stack at 5000 K, held it at 3200 K for 4.5 ps, cooled it to 1400 K in 9 ps and then to 100 K, and relaxed it. r²SCAN in our DFT code at 500 eV (PAW, Γ point, dipole correction) then relaxed it for up to 12 steps, towards 0.12 eV/Å. Atoms tagged 0 stayed where the potentials put them, and those tagged 2 moved as one body. The undoped stacks' and crystalline oxides' values were calculated beforehand in our DFT code, with the same PAW files. A threshold shift is the vacuum step of a blank, which is the same stack with a layer of HfO₂, less this stack's. The learned potential is poor for open 4f shells, so it melted La in place of Pm, and only the DFT relaxation tells the two apart. There Pm is trivalent, with its 4f electrons held in the core, so their levels are left out of the gap.", "check_against_measurements": "This method missed its check: for six elements, differences between mean shifts were 0.32 V off, where 0.25 was allowed and predicting no change gives 0.44. That supports a large change's direction, and not its size. The other quantities are unchecked. No measured shift was compared for Ac. No measured shift was compared for Pm.", "limits": "There is no silicon channel, gate metal or fixed charge, and the layer was put at the interface by hand. The potentials have no explicit long-range electrostatics. PET-MAD's energies favour large dipoles more than r²SCAN's do, so it probably exaggerates differences between layers. The slab's free faces can set its gap. The melt's height is fixed by an assumed volume for each oxide, which the added thickness mostly repeats.", "note": "This is one small glass. Its step scatters from glass to glass by 0.6 to 1.2 V, depending on the layer, so only the mean of many is a prediction. A state's shares are as our DFT code divides it among the atoms, and another division would give other shares.", "caution": "Some of these results are doubtful; see the notes after them.", "zero_of_the_shifts": "The blank only adds HfO₂ to HfO₂, which should shift nothing, yet its vacuum step lies 0.26 ± 0.05 V from that of the stack with no layer, for an unknown cause. So the zero of these shifts is unsure by about that much, and those from the blank were mostly more negative than the measured ones.", "threshold_shift_of_all_cells_V": {"mean": -0.536, "standard_error": 0.059, "cells": 127, "mean_from_the_stack_with_no_layer": -0.267}, "r2SCAN": {"vacuum_step_hafnia_less_silica_eV": -1.301, "slab_gap_eV": 4.103, "highest_filled_state_shares": {"Si": 0.01, "O": 0.94, "Hf": 0.01, "Ac": 0.03, "Pm": 0.01}, "lowest_empty_state_shares": {"Si": 0.0, "O": 0.4, "Hf": 0.6, "Ac": 0.0, "Pm": 0.0}, "threshold_shift_V": -0.531, "largest_force_left_eV_per_angstrom": 0.101, "dopants": {"Ac": {"effective_coordination_number": 5.21, "oxygen_bond_angstrom": 2.491, "share_of_its_oxygens_on_Si": 0.48, "share_of_its_oxygens_on_Hf": 0.48}, "Pm": {"effective_coordination_number": 5.18, "oxygen_bond_angstrom": 2.359, "share_of_its_oxygens_on_Si": 0.44, "share_of_its_oxygens_on_Hf": 0.44}}, "Si_O_Si_bridges": 41, "oxygens_on_one_Si": 14, "O_O_bonds": 0}, "structure_from_the_learned_potentials": {"cell_angstrom": [10.5, 10.5, 30.0], "elements": "Si O O O O Si O Si O O O O O O O O Si O O O O Si Si O Si Si Si Si O O O O O O O O O Si O O O Si Si O O O Si O Si Si Si Si O O Si O O O O O O O Si Si O O Si Si O Si O O Hf O O O Hf O O Hf O Hf Hf Hf O O O Hf Hf Hf O O O O O O O O O O O Hf O Hf Hf O O O Hf Hf O Hf O Hf O O O O O Hf Hf O O O O O Hf O O O O Hf Hf O Hf O O O O O O O Hf Hf Ac O O Ac O O Ac O Pm O O O O Pm O Ac Ac O O Ac", "tags": "11111001100110100000000001110111011111111100100110011011011010110000000121211111112121121212121212212222112111111121222221222111221221112222122211111111111111111111", "positions_angstrom": [[2.634, 9.789, 10.959], [10.197, 3.987, 13.546], [4.123, 6.361, 16.691], [4.66, 4.241, 13.214], [4.01, 10.443, 10.4], [8.188, 0.898, 6.823], [1.486, 5.811, 5.174], [5.484, 5.448, 16.86], [10.476, 8.786, 12.329], [5.612, 6.841, 7.17], [10.018, 4.666, 8.433], [8.895, 3.004, 11.449], [2.897, 2.385, 12.91], [2.063, 1.444, 7.794], [8.83, 8.866, 10.248], [3.98, 1.221, 5.845], [5.26, 0.381, 6.416], [0.76, 6.857, 7.489], [5.217, 0.581, 8.016], [10.128, 4.132, 5.927], [8.543, 2.496, 7.149], [6.962, 6.324, 7.969], [1.515, 7.2, 6.083], [6.756, 0.891, 6.011], [4.861, 9.972, 9.124], [2.384, 6.584, 10.939], [9.862, 1.734, 11.028], [9.096, 9.394, 11.726], [9.312, 0.175, 5.848], [5.552, 4.012, 17.523], [8.323, 2.019, 13.907], [3.782, 5.936, 11.362], [3.102, 7.544, 6.297], [6.299, 6.74, 12.449], [6.493, 6.548, 17.555], [9.087, 6.676, 12.305], [6.279, 9.452, 9.752], [1.78, 1.227, 13.009], [1.494, 10.338, 9.986], [10.317, 1.612, 9.455], [6.5, 5.564, 9.296], [7.557, 5.25, 14.824], [1.259, 4.335, 5.887], [4.125, 8.691, 8.431], [1.655, 5.843, 9.71], [7.865, 5.227, 7.103], [2.407, 1.551, 6.163], [0.258, 7.077, 14.429], [0.068, 7.21, 12.855], [0.943, 5.465, 8.31], [9.067, 4.085, 7.182], [7.729, 9.142, 9.095], [7.882, 8.928, 12.784], [0.387, 9.993, 7.713], [7.714, 7.296, 12.956], [1.258, 1.082, 14.533], [1.448, 0.438, 5.468], [8.992, 0.48, 11.584], [3.176, 3.604, 15.274], [7.754, 7.709, 8.402], [0.665, 1.742, 11.96], [8.077, 10.421, 8.168], [8.841, 3.3, 13.111], [3.971, 2.997, 13.969], [0.643, 8.482, 5.53], [5.111, 9.277, 6.091], [0.287, 9.986, 6.09], [4.492, 8.036, 6.975], [2.027, 2.975, 5.43], [0.948, 0.635, 8.714], [1.867, 4.512, 7.39], [2.41, 10.311, 12.472], [8.468, 9.715, 23.288], [8.57, 6.31, 21.189], [4.587, 9.708, 24.774], [5.678, 5.9, 20.213], [9.895, 1.068, 20.606], [9.064, 0.714, 18.813], [6.561, 1.371, 16.66], [5.081, 8.445, 16.941], [8.513, 4.753, 15.977], [4.651, 7.887, 20.708], [0.633, 0.953, 24.385], [2.432, 9.87, 18.671], [7.353, 0.966, 23.005], [0.511, 5.975, 20.425], [8.96, 7.874, 18.996], [5.885, 0.961, 24.398], [7.39, 6.47, 19.432], [3.225, 6.199, 23.294], [5.768, 2.942, 20.409], [1.778, 9.701, 24.812], [3.398, 6.276, 21.148], [4.588, 6.202, 24.776], [3.168, 4.112, 19.068], [1.78, 6.198, 24.812], [1.271, 0.609, 20.07], [7.033, 6.214, 24.826], [1.783, 2.7, 24.812], [1.294, 8.444, 19.752], [4.638, 4.458, 22.81], [0.636, 7.951, 24.389], [4.634, 0.956, 22.813], [0.635, 4.451, 24.388], [2.119, 2.39, 19.389], [5.156, 8.362, 14.992], [4.59, 2.71, 24.767], [6.911, 9.189, 17.319], [0.333, 0.653, 16.253], [10.18, 7.833, 20.677], [3.745, 1.06, 19.126], [4.908, 1.132, 20.741], [9.925, 2.372, 16.57], [9.674, 4.493, 20.681], [9.88, 0.965, 22.801], [3.262, 2.64, 21.2], [9.885, 7.96, 22.805], [4.638, 7.95, 22.816], [9.838, 9.714, 24.759], [5.884, 4.461, 24.4], [8.471, 6.214, 23.294], [6.474, 0.435, 19.866], [7.356, 7.962, 23.008], [7.033, 2.712, 24.82], [7.03, 9.712, 24.817], [9.027, 9.7, 21.015], [4.474, 4.36, 20.667], [8.736, 2.675, 21.184], [2.107, 0.951, 22.997], [9.839, 6.209, 24.767], [0.285, 3.074, 19.748], [8.469, 2.715, 23.289], [3.224, 9.702, 23.295], [3.824, 9.706, 21.111], [7.71, 9.699, 19.084], [3.849, 8.187, 18.831], [9.882, 4.463, 22.804], [2.111, 7.95, 23.004], [7.355, 4.468, 23.01], [2.107, 4.45, 22.999], [8.496, 4.825, 19.092], [9.841, 2.711, 24.761], [5.886, 7.958, 24.403], [3.223, 2.702, 23.29], [0.677, 4.154, 15.581], [9.281, 10.059, 15.67], [0.613, 6.014, 17.046], [5.899, 4.676, 11.228], [7.628, 4.456, 13.371], [4.954, 1.812, 14.467], [2.196, 6.294, 18.656], [5.981, 5.293, 15.279], [7.127, 0.345, 14.78], [1.377, 6.461, 12.236], [3.836, 9.974, 17.035], [7.846, 6.874, 14.546], [2.643, 8.188, 10.856], [4.325, 1.897, 16.783], [1.862, 1.582, 17.54], [4.121, 6.57, 13.895], [9.62, 7.759, 16.424], [6.534, 8.274, 20.076], [1.02, 9.474, 17.274], [7.923, 2.833, 17.795]]}, "structure_after_r2SCAN": {"cell_angstrom": [10.5, 10.5, 30.0], "elements": "Si O O O O Si O Si O O O O O O O O Si O O O O Si Si O Si Si Si Si O O O O O O O O O Si O O O Si Si O O O Si O Si Si Si Si O O Si O O O O O O O Si Si O O Si Si O Si O O Hf O O O Hf O O Hf O Hf Hf Hf O O O Hf Hf Hf O O O O O O O O O O O Hf O Hf Hf O O O Hf Hf O Hf O Hf O O O O O Hf Hf O O O O O Hf O O O O Hf Hf O Hf O O O O O O O Hf Hf Ac O O Ac O O Ac O Pm O O O O Pm O Ac Ac O O Ac", "tags": "11111001100110100000000001110111011111111100100110011011011010110000000121211111112121121212121212212222112111111121222221222111221221112222122211111111111111111111", "positions_angstrom": [[2.634, 9.76, 10.949], [10.238, 3.825, 13.614], [4.284, 6.457, 16.734], [4.766, 4.264, 13.324], [3.997, 10.456, 10.379], [8.188, 0.898, 6.823], [1.486, 5.811, 5.174], [5.613, 5.49, 16.922], [10.603, 8.688, 12.289], [5.612, 6.841, 7.17], [10.018, 4.666, 8.433], [8.946, 2.948, 11.499], [3.107, 2.337, 12.959], [2.063, 1.444, 7.794], [8.839, 8.899, 10.269], [3.98, 1.221, 5.845], [5.26, 0.381, 6.416], [0.76, 6.857, 7.489], [5.217, 0.581, 8.016], [10.128, 4.132, 5.927], [8.543, 2.496, 7.149], [6.962, 6.324, 7.969], [1.515, 7.2, 6.083], [6.756, 0.891, 6.011], [4.861, 9.972, 9.124], [2.465, 6.538, 10.942], [9.999, 1.756, 11.066], [9.229, 9.364, 11.752], [9.312, 0.175, 5.848], [5.614, 4.031, 17.551], [8.261, 1.914, 13.9], [3.87, 5.901, 11.341], [3.102, 7.544, 6.297], [6.417, 6.74, 12.474], [6.646, 6.55, 17.651], [9.184, 6.611, 12.296], [6.283, 9.463, 9.747], [1.901, 1.273, 12.992], [1.499, 10.281, 9.949], [10.356, 1.626, 9.457], [6.518, 5.536, 9.277], [7.67, 5.238, 14.859], [1.259, 4.335, 5.887], [4.125, 8.691, 8.431], [1.7, 5.846, 9.685], [7.865, 5.227, 7.103], [2.407, 1.551, 6.163], [0.344, 7.001, 14.437], [0.166, 7.128, 12.86], [0.943, 5.465, 8.31], [9.067, 4.085, 7.182], [7.742, 9.139, 9.112], [8.036, 8.906, 12.826], [0.387, 9.993, 7.713], [7.843, 7.271, 12.968], [1.322, 1.1, 14.49], [1.448, 0.438, 5.468], [9.262, 0.447, 11.665], [3.299, 3.503, 15.385], [7.754, 7.709, 8.402], [0.884, 1.87, 11.875], [8.077, 10.421, 8.168], [8.857, 3.2, 13.177], [4.126, 2.978, 14.066], [0.643, 8.482, 5.53], [5.111, 9.277, 6.091], [0.287, 9.986, 6.09], [4.492, 8.036, 6.975], [2.027, 2.975, 5.43], [0.948, 0.635, 8.714], [1.867, 4.512, 7.39], [2.434, 10.318, 12.448], [8.617, 9.785, 23.416], [8.679, 6.367, 21.32], [4.736, 9.778, 24.903], [5.769, 5.956, 20.275], [10.038, 1.153, 20.715], [9.15, 0.792, 18.971], [6.637, 1.362, 16.81], [5.223, 8.509, 17.036], [8.627, 4.757, 16.018], [4.771, 7.964, 20.816], [0.782, 1.024, 24.513], [2.526, 9.97, 18.69], [7.502, 1.036, 23.133], [0.621, 6.051, 20.543], [9.071, 7.928, 19.107], [6.033, 1.031, 24.527], [7.508, 6.516, 19.547], [3.374, 6.269, 23.422], [5.869, 3.0, 20.581], [1.927, 9.771, 24.941], [3.531, 6.351, 21.286], [4.736, 6.273, 24.904], [3.283, 4.186, 19.192], [1.928, 6.269, 24.941], [1.404, 0.682, 20.149], [7.181, 6.285, 24.955], [1.931, 2.77, 24.94], [1.384, 8.541, 19.829], [4.786, 4.529, 22.939], [0.784, 8.022, 24.518], [4.782, 1.026, 22.941], [0.783, 4.522, 24.517], [2.249, 2.45, 19.454], [5.452, 8.523, 15.094], [4.739, 2.781, 24.896], [7.04, 9.214, 17.485], [0.444, 0.681, 16.231], [10.302, 7.904, 20.775], [3.893, 1.137, 19.203], [5.0, 1.19, 20.856], [10.104, 2.399, 16.619], [9.795, 4.556, 20.795], [10.029, 1.036, 22.93], [3.355, 2.703, 21.323], [10.033, 8.03, 22.934], [4.786, 8.021, 22.944], [9.986, 9.785, 24.888], [6.033, 4.531, 24.529], [8.619, 6.285, 23.422], [6.574, 0.443, 20.064], [7.504, 8.033, 23.136], [7.182, 2.782, 24.949], [7.179, 9.782, 24.946], [9.168, 9.768, 21.155], [4.578, 4.422, 20.78], [8.877, 2.745, 21.334], [2.255, 1.021, 23.125], [9.987, 6.279, 24.895], [0.424, 3.126, 19.905], [8.617, 2.786, 23.418], [3.372, 9.772, 23.424], [3.942, 9.771, 21.275], [7.829, 9.754, 19.242], [3.984, 8.289, 18.944], [10.031, 4.533, 22.933], [2.26, 8.02, 23.132], [7.504, 4.538, 23.138], [2.256, 4.521, 23.127], [8.583, 4.844, 19.242], [9.99, 2.781, 24.89], [6.035, 8.029, 24.531], [3.372, 2.773, 23.419], [0.811, 4.234, 15.586], [9.336, 10.126, 15.735], [0.704, 6.07, 17.147], [5.982, 4.598, 11.252], [7.702, 4.416, 13.428], [5.114, 1.8, 14.59], [2.311, 6.389, 18.754], [6.106, 5.347, 15.339], [7.16, 0.318, 14.962], [1.447, 6.368, 12.217], [3.97, 10.04, 17.093], [7.987, 6.85, 14.555], [2.706, 8.158, 10.883], [4.453, 1.932, 16.856], [2.024, 1.592, 17.615], [4.357, 6.667, 13.916], [9.68, 7.777, 16.477], [6.674, 8.308, 20.25], [1.13, 9.536, 17.298], [8.07, 2.879, 17.844]]}, "notes_on_the_results": {"known_limit": "Where our DFT code holds a lanthanide's 4f shell in the core, it uses pslibrary's PAW files with an added f projector. That projector was set by agreement with VASP, so a repeat in VASP isn't wholly independent. "}, "run_times": ["melt and quench of 2 cells with the learned potential PET-MAD, 64 runs (164 atoms): 2,032 to 6,404 s each on 4 vCPUs (AMD EPYC, Intel Xeon).", "r²SCAN relaxation in our DFT code, 127 runs (164 atoms): 385 to 2,608 s each on 16 vCPUs (AMD EPYC, Intel Xeon).", "HSE06 single point in our DFT code, 4 runs (164 atoms): 927 to 1,540 s each on 16 vCPUs (AMD EPYC)."]}